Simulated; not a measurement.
{"formula": "Na4Al3Ge3O12Br", "space_group": "P-43n", "property": "Raman spectrum", "method": {"name": "harmonic modes at Γ, from force constants, Born charges and Raman tensors by perturbation theory in r²SCAN, with Placzek's formula for a powder's areas at 532 nm and 300 K, off resonance", "program": "The DFT code, with our own scripts for the modes, their symmetries and their areas", "known_error": "In our tests on 40 insulators, half of 110 measured Raman lines were met within 1.4%, and nine in ten within 7%; the line of largest area was the one that is measured strongest in 8 of 10 crystals (whose spectra we took from memory), and no efficiency was set against a measured one."}, "notes": ["Strongest means of largest area. Widths aren't calculated, and a narrow line may stand taller.", "Only a few kinds of bond are examined in naming a mode's motion, so it may also stretch others.", "Polar modes are given at their transverse frequencies, with only the Raman area that is scattered within about 15 cm⁻¹ of those. Their longitudinal and oblique waves scatter at other frequencies, and are left out of the lines, the total and the shares.", "Stability away from Γ wasn't calculated.", "The remaining notes are on the crystal's structure and ground state.", "The gap in r²SCAN is typically 20 to 30% too narrow, by our tests."], "values": {"lines_allowed_by_symmetry": 32, "strongest_line_cm-1": 456, "strongest_line_percent_of_area": 49, "strongest_line_efficiency_1e-9_per_cm_per_sr": 44, "total_efficiency_1e-9_per_cm_per_sr": 90, "lines": [{"frequency_cm-1": 69, "symmetry": "T2", "area_percent_of_strongest": "<1", "kinetic_energy_and_motion": "Br 75%"}, {"frequency_cm-1": 99, "symmetry": "T2", "area_percent_of_strongest": "<1", "kinetic_energy_and_motion": "O 48%, Ge 40%"}, {"frequency_cm-1": 104, "symmetry": "T2", "area_percent_of_strongest": "<1", "kinetic_energy_and_motion": "O 62%"}, {"frequency_cm-1": 127, "symmetry": "E", "area_percent_of_strongest": 1, "kinetic_energy_and_motion": "O 39%, Na 27%, Ge 26%"}, {"frequency_cm-1": 143, "symmetry": "T2", "area_percent_of_strongest": "<1", "kinetic_energy_and_motion": "Na 46%, Ge 27%, O 18%"}, {"frequency_cm-1": 170, "symmetry": "A1", "area_percent_of_strongest": 4, "kinetic_energy_and_motion": "Na 82%, O 18%"}, {"frequency_cm-1": 175, "symmetry": "T2", "area_percent_of_strongest": 1, "kinetic_energy_and_motion": "Na 85%"}, {"frequency_cm-1": 181, "symmetry": "E", "area_percent_of_strongest": "<1", "kinetic_energy_and_motion": "Na 97%"}, {"frequency_cm-1": 194, "symmetry": "T2", "area_percent_of_strongest": "<1", "kinetic_energy_and_motion": "Na 60%, Ge 21%, O 18%"}, {"frequency_cm-1": 214, "symmetry": "T2", "area_percent_of_strongest": "<1", "kinetic_energy_and_motion": "Na 48%, O 26%"}, {"frequency_cm-1": 221, "symmetry": "E", "area_percent_of_strongest": 1, "kinetic_energy_and_motion": "Na 63%, Ge 19%, O 18%"}, {"frequency_cm-1": 248, "symmetry": "E", "area_percent_of_strongest": "<1", "kinetic_energy_and_motion": "O 76%"}, {"frequency_cm-1": 251, "symmetry": "A1", "area_percent_of_strongest": 8, "kinetic_energy_and_motion": "O 83%, Na 17%"}, {"frequency_cm-1": 264, "symmetry": "T2", "area_percent_of_strongest": 14, "kinetic_energy_and_motion": "O 84%"}, {"frequency_cm-1": 289, "symmetry": "T2", "area_percent_of_strongest": "<1", "kinetic_energy_and_motion": "O 66%, Ge 28%"}, {"frequency_cm-1": 328, "symmetry": "E", "area_percent_of_strongest": 4, "kinetic_energy_and_motion": "O 69%, Ge 21%"}, {"frequency_cm-1": 348, "symmetry": "T2", "area_percent_of_strongest": 4, "kinetic_energy_and_motion": "O 55%, Al 23%, Ge 20%"}, {"frequency_cm-1": 356, "symmetry": "T2", "area_percent_of_strongest": "<1", "kinetic_energy_and_motion": "O 58%, Al 24%"}, {"frequency_cm-1": 381, "symmetry": "T2", "area_percent_of_strongest": 2, "kinetic_energy_and_motion": "O 52%, Al 39%"}, {"frequency_cm-1": 425, "symmetry": "E", "area_percent_of_strongest": "<1", "kinetic_energy_and_motion": "O 75%, Al 16%"}, {"frequency_cm-1": 456, "symmetry": "A1", "area_percent_of_strongest": 100, "kinetic_energy_and_motion": "O 99%"}, {"frequency_cm-1": 471, "symmetry": "E", "area_percent_of_strongest": 2, "kinetic_energy_and_motion": "O 92%"}, {"frequency_cm-1": 543, "symmetry": "E", "area_percent_of_strongest": 2, "kinetic_energy_and_motion": "O 53%, Al 38%"}, {"frequency_cm-1": 580, "symmetry": "T2", "area_percent_of_strongest": 3, "kinetic_energy_and_motion": "O 43%, Al 36%, Ge 21%"}, {"frequency_cm-1": 611, "symmetry": "T2", "area_percent_of_strongest": "<1", "kinetic_energy_and_motion": "Al 44%, O 41%, Ge 15%"}, {"frequency_cm-1": 634, "symmetry": "T2", "area_percent_of_strongest": 9, "kinetic_energy_and_motion": "O 43%, Al 40%, Ge 17%"}, {"frequency_cm-1": 847, "symmetry": "T2", "area_percent_of_strongest": "<1", "kinetic_energy_and_motion": "O 82%; stretches Al–O and Ge–O"}, {"frequency_cm-1": 849, "symmetry": "T2", "area_percent_of_strongest": 4, "kinetic_energy_and_motion": "O 82%; stretches Al–O and Ge–O"}, {"frequency_cm-1": 863, "symmetry": "T2", "area_percent_of_strongest": 4, "kinetic_energy_and_motion": "O 82%; stretches Al–O and Ge–O"}, {"frequency_cm-1": 906, "symmetry": "A1", "area_percent_of_strongest": 30, "kinetic_energy_and_motion": "O 100%; stretches Ge–O and Al–O"}, {"frequency_cm-1": 907, "symmetry": "E", "area_percent_of_strongest": 5, "kinetic_energy_and_motion": "O 91%; stretches Ge–O"}, {"frequency_cm-1": 940, "symmetry": "E", "area_percent_of_strongest": "<1", "kinetic_energy_and_motion": "O 84%, Al 16%; stretches Al–O and Ge–O"}], "optical_modes_by_where_symmetry_allows_them": {"Raman": "4A1 + 10E", "Raman and infrared": "18T2", "neither Raman nor infrared": "6A2 + 17T1"}, "mean_electronic_permittivity": 2.38}, "structure": {"cell": {"a": 9.091}, "sites": [["Na", "8e", 0.1807, 0.1807, 0.1807], ["Al", "6c", 0.25, 0.5, 0], ["Ge", "6d", 0.25, 0, 0.5], ["O", "24i", 0.0704, 0.3559, 0.6447], ["Br", "2a", 0, 0, 0]], "relaxed_in": "r²SCAN", "starting_structure": "a measured one from the Crystallography Open Database"}, "ground_state": {"method": "r²SCAN", "program": "dft", "energy_above_hull_meV_per_atom": 0, "magnetic_order": "none"}, "notes_on_the_results": {"notes": ["In the vibration at 456 cm⁻¹, with the largest move of an atom taken as 0.1 Å, the first-order changes of length include +0.03 Å for Ge–O (1.74 Å long), +0.04 Å for Al–O (1.75 Å long), −0.10 Å for Na–O (2.31 Å long) and +0.02 Å for Na–Br (2.85 Å long)."]}, "run_times": {"this_property": ["r²SCAN DFPT Γ-point phonons, permittivity and Born charges with their ground state (46 atoms, 3×3×3 k-mesh, further k-points of its own for the field's response): 4.3 min on 16 vCPUs (Intel Xeon).", "r²SCAN DFPT Raman tensors and χ⁽²⁾ with their ground state (46 atoms, 2×2×2 k-mesh, 3×3×3 k-mesh for the density and further k-points of its own for the field's response): 3.3 min on 16 vCPUs (Intel Xeon).", "Together these used 2.0 vCPU-hours."]}}